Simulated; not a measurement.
{"formula": "LaBiO4", "space_group": "C2/c", "property": "point defect", "of": {"defect": "interstitial H"}, "method": {"name": "HSE06 supercell at one k-point, with the atoms held where r²SCAN left them after a search in PBEsol, and corrected for its size", "program": "VASP 6.6.1, with our DFT code for the band gap and the permittivities, and pydefect 0.10.1 for the correction", "known_error": "This sort of defect wasn't checked systematically, but donors' levels deeper than 0.1 eV were 0.3 eV from measured ones on average, and anion vacancies' 0.5 eV."}, "notes": ["Charges from +1 to −1 were calculated, in a supercell of 60 atoms whose images lie 10.5 Å apart. There, at one mean-value k-point, away from Γ, VASP relaxed twelve defect structures with PBEsol, and then, with r²SCAN, the best at each charge that the defect held. A relaxation stops, often at its first step in the second functional, once it is predicted to gain under 4 meV more in the first or 8 meV in the second, and that gain is counted. One that runs out of steps may have up to 50 meV left. The size correction (after Kumagai and Oba) uses a static permittivity of 14 to 22 by axis.", "Only its likeliest places were calculated, so a lower one may have been missed. Only the nearest neighbours are listed, so longer bonds may be left out.", "In such a compound of Bi, HSE06's gap may be too wide as well as too narrow, and the levels' depths err with it.", "The remaining notes are on the crystal's structure and ground state.", "The gap in r²SCAN is typically 20 to 30% too narrow, by our tests."], "caution": "Some of these results are doubtful; see the notes after them.", "values": {"host_band_gap_eV": 2.45, "stable_charges": null, "transition_levels": [{"charges": "+1/-1", "above_valence_band_eV": null, "below_conduction_band_eV": null}]}, "structure": {"cell": {"a": 7.433, "b": 11.575, "c": 5.333, "beta": 128.98}, "sites": [["La", "4e", 0, 0.139, 0.25], ["Bi", "4e", 0, 0.5952, 0.25], ["O", "8f", 0.159, 0.2882, 0.6624], ["O", "8f", 0.2306, 0.4706, 0.2215]], "relaxed_in": "r²SCAN", "starting_structure": "a calculated one from the Open Quantum Materials Database"}, "ground_state": {"method": "r²SCAN", "program": "our DFT code", "energy_above_hull_meV_per_atom": 18, "magnetic_order": "none"}, "notes_on_the_results": {"notes": ["VASP then ran HSE06 on two of the defect's structures and on the perfect cell, with the atoms held. Those are the states that were stable in r²SCAN or might become so, and the hybrid hasn't tested any other charge. The valence-band top is the perfect cell's highest level, moved by r²SCAN's step from its k-point to the true top, and the gap of 2.5 eV is HSE06's by our DFT code. These values leave out spin–orbit coupling, which widens the ground state's gap by 0.03 eV.", "As the Fermi level rises through the gap, the defect's charge seems to go from +1 to −1. (+1/−1) isn't settled: at a charge of 0, the search for a trapped electron found only one that has at most a quarter of its orbital on any one atom, and whose depth this method can't give. Such a carrier can still be a small polaron that one atom shares with its neighbours. By r²SCAN or r²SCAN+rVV10, with the self-interaction taken out, most that we examined had over two thirds of their orbital on seven atoms. Whatever that state's energy, the charges +1 and −1 cross 2.24 eV above the valence-band top and 0.22 eV below the conduction-band bottom, so the donor level is at least that deep. The charge of −1 may not be stable at all, since the state at a charge of 0 may lie lower.", "Counting from the valence-band top, the study from r²SCAN's energies, in the same gap, has (+1/−1) unsettled at 2.27 eV.", "At a charge of +1, it has 1 O at 1.08 Å. At a charge of −1, it has 1 O at 1.01 Å.", "The remaining notes are on the crystal's structure and ground state.", "The crystal lies 18 meV per atom above another structure of this formula, one from our own calculations in space group P2_1/c."]}, "run_times": {"this_property": ["Our DFT code, r²SCAN single point (12 atoms, 48 k-points): 10 s on 4 vCPUs (AMD EPYC).", "Our DFT code, HSE06 single point with band energies (12 atoms, 90 k-points, bands at 1 k-point): 98 s on 16 vCPUs (AMD EPYC).", "Our DFT code, r²SCAN single point with band energies (12 atoms, 128 k-points, bands at 4 k-points): 13 s on 4 vCPUs (AMD EPYC).", "Our DFT code, r²SCAN DFPT Γ-point phonons, permittivity and Born charges with their ground state (12 atoms, 90 k-points, further k-points of its own for the field's response): 91 s on 16 vCPUs (AMD EPYC).", "pydefect, finite-size charge corrections, 20 runs: 2 to 5 s each on 4 vCPUs, summing to 59 s.", "Its runs, timed or not, include those on the perfect crystal, and the semilocal search for the defect's structures."]}}